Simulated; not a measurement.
{"formula": "Rb4NiSbCl12", "space_group": "Cmmm", "property": "band gap", "method": {"name": "HSE06, without phonons or spin–orbit coupling, but for the values that name the coupling", "program": "dft", "known_error": "In our tests on 44 magnetic insulators of 3d metals, HSE06 missed the measured gap, mostly an edge of absorption, by 0.7 eV on average, and was usually too wide."}, "notes": ["Whether the gap is direct is left open, since the calculated cell is nearly 4 copies of a smaller one, whose bands it folds together.", "HSE06 can hold up moments and open a false gap in a compound that is really a metal, as many with one d electron or a mixed valence are.", "That is with the moments along c, and is only an estimate, since a magnet's band edges may be other states in the two methods.", "The remaining notes are on the crystal's structure and ground state.", "r²SCAN+U+rVV10 can choose the wrong magnetic order, or give one to a crystal that really has none.", "With a U, an order of the d orbitals can distort a crystal far more than it really does."], "caution": "The crystal's structure or ground state is in some doubt; see the notes after the results.", "structure": {"cell": {"a": 9.721, "b": 9.973, "c": 9.934}, "sites": [["Rb", "8m", 0.25, 0.25, 0.2217], ["Ni", "2a", 0, 0, 0], ["Sb", "2c", 0.5, 0, 0.5], ["Cl", "4g", 0.2311, 0, 0], ["Cl", "4h", 0.2544, 0, 0.5], ["Cl", "4i", 0, 0.246, 0], ["Cl", "4j", 0, 0.2598, 0.5], ["Cl", "4k", 0, 0, 0.234], ["Cl", "4l", 0, 0.5, 0.2595]], "relaxed_in": "r²SCAN+U+rVV10 (U = 2.4 eV on Ni)", "starting_structure": "a guess, made by putting other elements into another crystal's structure, and relaxing or resizing it with learned potentials"}, "values": {"band_gap_eV": 1.2, "gap_type": null, "least_direct_gap_eV": null, "band_gap_with_spin_orbit_eV": 1.2, "sizes_of_the_largest_moments_within_atomic_spheres_μB": {"Ni": 1.08}}, "ground_state": {"method": "r²SCAN+U+rVV10", "program": "dft", "energy_above_hull_meV_per_atom": 13, "band_gap_eV": 0.28, "band_gap_with_spin_orbit_eV": 0.28, "magnetic_order": "ferromagnetic", "kind_of_order_is_decided_in_this_method": false}, "notes_on_the_results": {"notes": ["Spin–orbit coupling doesn't change the gap in r²SCAN+U+rVV10 on this structure, and so is taken not to change HSE06's.", "The coupling changes the ground state's gap by at most a third, and on average narrows its direct gaps by under a third of the least one, so the bands are taken not to be inverted by it.", "The remaining notes are on the crystal's structure and ground state.", "The crystal's relaxation began in space group P4/mmm with 18 atoms in the primitive cell, and didn't keep that symmetry.", "The magnetic order is undecided, since the lowest states are too close to rank with confidence."]}, "run_times": {"this_property": ["HSE06 single point with band energies, 2 runs (18 atoms, 3×3×3 k-mesh, spin-polarised): 89 s (bands at 8 k-points) and 1.9 min (bands at 7 k-points) on 16 vCPUs (Intel Xeon)."]}}